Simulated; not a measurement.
{"formula": "Ca4Mn3TiO10", "space_group": "P1", "property": "magnetic ground state among collinear orders", "method": {"name": "r²SCAN+U (U = 1.7 eV on Mn and 1.4 eV on Ti)", "program": "dft", "known_error": "On oxides and halides with a U in our tests, it told rightly whether a magnet has a net moment or is an antiferromagnet in 158 of 184, missed measured ordered moments by 0.3 μB on average, and gave an order to 10 of 11 that really have none. Its competing phases and elements may have used any of our builds. Put on one zero, their energies agreed within 0.13 meV per atom in nine of ten, but about one magnetic run in fifty ended in another state."}, "notes": ["The moments are spins alone, and a site's is that within a sphere whose radius is about 0.4 of its atom's shortest bond.", "A label such as Mn1 counts that element's sites, in the structure's order.", "The polarisation is averaged over about 0.1 eV."], "caution": "Some of these results are doubtful; see the notes after them.", "values": {"magnetic_order": "ferrimagnetic", "kind_of_order_is_decided_in_this_method": false, "net_moment_μB_per_formula_unit": 8.0, "magnetisation_T": 0.4, "site_moments_μB": {"Mn1": 3.49, "Mn2": 3.67, "Mn3": -3.9, "Mn4": 3.46, "Mn5": 3.3, "Mn6": 3.31, "O3": 0.04, "O6": 0.04, "O10": 0.03, "O18": 0.04}, "spin_polarisation_at_fermi_level_percent": 100, "whole_band_gap_of_the_insulating_spin_eV": 2.01, "list_of_orders": [{"order": "the ground state's order (spins opposed in none of the Mn2–Mn4 pairs at 3.81 Å, all of the Mn3–Mn6 pairs at 3.84 Å, none of the Mn4–Mn6 pairs at 3.85 Å, none of the Mn1–Mn2 pairs at 3.86 Å, all of the Mn3–Mn6 pairs at 3.88 Å and all of the Mn3–Mn5 pairs at 3.90 Å)", "energy_meV_per_magnetic_atom": -7.5}, {"order": "spins opposed in none of the Mn2–Mn4 pairs at 3.81 Å, none of the Mn3–Mn6 pairs at 3.84 Å, none of the Mn4–Mn6 pairs at 3.85 Å, none of the Mn1–Mn2 pairs at 3.86 Å, none of the Mn3–Mn6 pairs at 3.88 Å and all of the Mn3–Mn5 pairs at 3.90 Å", "energy_meV_per_magnetic_atom": -2.1}, {"order": "parallel spins", "energy_meV_per_magnetic_atom": 0}, {"order": "spins opposed in all of the Mn2–Mn4 pairs at 3.81 Å, all of the Mn3–Mn6 pairs at 3.84 Å, all of the Mn4–Mn6 pairs at 3.85 Å, all of the Mn1–Mn2 pairs at 3.86 Å, all of the Mn3–Mn6 pairs at 3.88 Å and all of the Mn3–Mn5 pairs at 3.90 Å", "energy_meV_per_magnetic_atom": 117}]}, "structure": {"cell": {"a": 7.69, "b": 7.69, "c": 7.881, "alpha": 91.25, "beta": 89.75, "gamma": 90.34}, "sites": [["Ca", "1a", 0, 0, 0], ["Ca", "1a", 0.0145, 0.4772, 0.9782], ["Ca", "1a", 0.0312, 0.4864, 0.5105], ["Ca", "1a", 0.0641, 0.9954, 0.5767], ["Ca", "1a", 0.5691, 0.9946, 0.56], ["Ca", "1a", 0.5796, 0.4888, 0.9696], ["Ca", "1a", 0.5747, 0.0076, -0.009], ["Ca", "1a", 0.572, 0.5024, 0.5346], ["Mn", "1a", 0.3059, 0.7494, 0.8021], ["Mn", "1a", 0.3133, 0.2499, 0.7975], ["Mn", "1a", 0.7933, 0.7435, 0.2705], ["Mn", "1a", 0.8072, 0.2442, 0.7492], ["Mn", "1a", 0.8074, 0.7393, 0.7741], ["Mn", "1a", 0.8077, 0.2416, 0.262], ["Ti", "1a", 0.2894, 0.2436, 0.2606], ["Ti", "1a", 0.3037, 0.807, 0.2921], ["O", "1a", 0.0574, 0.7703, 0.766], ["O", "1a", 0.0595, 0.2236, 0.7878], ["O", "1a", 0.0723, 0.2494, 0.1864], ["O", "1a", 0.0865, 0.75, 0.3719], ["O", "1a", 0.2894, 0.5035, 0.8452], ["O", "1a", 0.306, 0.8303, 0.0667], ["O", "1a", 0.3136, 0.0368, 0.3823], ["O", "1a", 0.3114, 0.4187, 0.4121], ["O", "1a", 0.3344, 0.9955, 0.7496], ["O", "1a", 0.4169, 0.2493, 0.069], ["O", "1a", 0.5149, 0.7464, 0.3726], ["O", "1a", 0.5555, 0.72, 0.7529], ["O", "1a", 0.5568, 0.2683, 0.72], ["O", "1a", 0.7859, 0.9869, 0.7772], ["O", "1a", 0.7789, 0.2742, 0.0152], ["O", "1a", 0.7695, 1.0002, 0.2172], ["O", "1a", 0.7908, 0.4862, 0.3268], ["O", "1a", 0.8079, 0.6999, 0.0224], ["O", "1a", 0.8486, 0.1934, 0.4959], ["O", "1a", 0.8291, 0.4978, 0.7243]], "relaxed_in": "r²SCAN+U (U = 1.7 eV on Mn and 1.4 eV on Ti)", "starting_structure": "a calculated one from the Materials Project"}, "ground_state": {"method": "r²SCAN+U", "program": "dft", "energy_above_hull_meV_per_atom": 94}, "notes_on_the_results": {"notes": ["By their coarse meshes of k-points, the list's energies can be several meV off.", "Started from a learned potential's guess instead, DFT relaxes the crystal into another form, with space group Pm and 12.93 Å³ per atom, which is 4 meV per atom lower. That form is ferrimagnetic, with moments of up to 3.85 μB within atomic spheres.", "Spins are parallel out to 3.82 Å, and opposed in all of the Mn3–Mn6 pairs at 3.83 Å and in none of the Mn4–Mn6 pairs at 3.84 Å. The pairs that O bridges at over 140° are Mn–O–Mn at 3.81 to 4.04 Å (153 to 168°), all parallel; Mn–O–Mn at 3.85 Å (151 to 164°), 2/7 opposed; and Mn–O–Mn at 3.91 Å (161 to 167°), half opposed.", "This is the lowest state found from 51 collinear starts. The list's distances and energies, per Mn, are from rougher runs with fewer k-points, on the structure relaxed from parallel spins. With the two compared states relaxed and with the full k-points, this state lies 12.2 meV per Mn below parallel spins. The list leaves out further states, from +2.5 up.", "The electrons with a U may settle in several states, and this is the lowest that a search found in this cell.", "It is a half-metal, with its gap in the minority spin.", "The crystal comes out as a metal with its U, which suits insulators: a U favours moments, and an order of charges or orbitals that would open a gap can be missed."]}}